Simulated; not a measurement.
{"film": "RhAl", "face": "RhAl(110)", "precursor": "Rh(CH2CHCH2)3", "co_reactants": ["Al(CH3)3", "H2"], "about": "A calculated cycle of thermal atomic layer deposition (ALD), in growth on one face of the film itself, so it says nothing of nucleation on another material. Its values are calculated, and use a measurement only where they say so. The precursor and the process may never have been tried, and volatility wasn't calculated. * marks an adsorbed species, (g) a gas and (s) a solid. Formulas show which atoms are joined, and no multiple bonds.", "caveat": "In rev-vdW-DF2's tests of this slab with Cl, CO and an adatom, a finer k-mesh than the energies' moved an energy of adsorption by up to 0.04 eV (2.3%), a wider cell (where the site was the same) by 0.009 eV (0.5%), and more held layers by 0.06 eV (3.7%), where the percentages are of those energies' mean size.", "series": ["Thermal ALD on RhAl(110) with Al(CH3)3 and then H2, in which the metal's precursor changes", "Thermal ALD on RhAl(110) from Rh(CH2CHCH2)3, in which the co-reactant changes", "Thermal ALD from Rh(CH2CHCH2)3 and Al(CH3)3 and then H2, in which the film or its face changes"], "conditions": "Rh(CH2CHCH2)3 at 10 Pa for 2 s, then Al(CH3)3 at 100 Pa for 10 s, then H2 at 100 Pa for 10 s, each followed by 5 s in vacuum. Single Al(CH3)3 units are in equilibrium with larger molecules, which are taken to land as such units with no barrier.", "method": {"slab": "The slab was cut from the crystal at rev-vdW-DF2's lattice (a = 2.990 Å), and is 6.4 Å thick, with its lowest 50% of atoms held and Al and Rh outermost. In rev-vdW-DF2 it had the lowest surface energy of 8 endings of 5 low-index faces that aren't polar, each in its smallest cell, at chemical potentials midway between those of the film's equilibria with its two neighbouring solids.", "dft": "Plane-wave PAW DFT in our DFT code. Each adsorbed fragment and each step was calculated alone on a slab about 11 to 14 Å wide. Learned potentials proposed poses and paths, and rev-vdW-DF2 gave the structures and the adsorbates' harmonic vibrations. r²SCAN+rVV10, optB88-vdW and RPBE are single points on those. optB88-vdW is close kin to rev-vdW-DF2, so their agreement shows little. RPBE has no dispersion, and can leave a molecule unbound on those structures, which acts as a false barrier to its landing, so its kinetics means little for bulky precursors.", "network": "The steps were listed by rule: the loss of each ligand, the scissions of small fragments, chosen transfers of H and of ligands, and the ways to volatile products. A step outside that list may be faster. A metal complex or silane that any of our cycles doses is taken only in the pose in which it lands, even where a step makes it on the face. Some have a form that is lower by 0.2 to about 2 eV, so such a step can be far too slow. A larger ligand breaks down only by the one or two routes that a rough search with the learned potential PET-MAD found easiest, and takes H in one order. That choice matters: for one Ru precursor, adding other cycles' carbon fragments cut the growth 7 to 600 times, and the precursor's own deposition thousands of times. The co-reactant by itself runs on all this cycle's steps, which depend on the precursor's ligands, so its own deposit, and whether growth counts as self-limited, can differ greatly between cycles on one face.", "rates": "Harmonic transition-state theory, on the adsorbates' own modes less a saddle's lowest, with those under 50 cm⁻¹ raised to that, and ideal gases with their full entropy. There's no tunnelling, and equivalent paths count once. Diffusion and a molecule's landing in its adsorbed state are assumed to have no barrier. An atom joins or leaves a solid, with no barrier, as a bare adatom. On a flat face a lone one usually lies well above the solid, so the last ligand may leave more easily at a real step or island. A metal atom can also do so with one of the face's O, as at a kink, and in a further run with one halogen. Either can give etching, which may or may not be real. Where DFT's layers of a compound film's own elements, or of Al or Zn, gather into islands, atoms also pass straight between those and the solids, which can speed etching as well as growth, though a step's values are a lone adatom's. Other atoms first have to leave theirs.", "simulation": "Our own mean-field rate equations, with 15 sites a nm² and nothing fitted to measurements, ran from the clean face for up to 100 cycles. Residues can go on building up for thousands, so even a growth that isn't marked as still changing may later fall, or stop. By-products never return, one with a metal, Si or B but no C or H leaves no faster than its vapour pressure in that functional allows (where it isn't also a reactant, and the calculated solids and 100 Pa of O2 can make it up; RPBE's is often many powers of ten above the others', and can give false etching), and the face keeps its structure. In a cycle, residues stay on top and block the face, and a solid that their chemical potentials favour is only noted. The precursor was also run by itself, on the steps that all its cycles on this face share, and once more with its metal's carbides, nitrides, oxides and phosphides free to grow and one atomic layer of the film within reach. Any carbon of its own can also become graphite, with no barrier, in a third such run, and in no other. In those three its own O, and its N except on a nitride, are crowded as its other fragments are. No other solid has a surface of its own, so the model can miss the growth of an oxide that ends a real window. The cycles ended sooner only where they repeated exactly, or were very slow to integrate. Any others are marked as still changing if their deposit varied by over 5% plus 0.005 atoms a nm² in the last 30, unless they swing. A swing's mean can depend on the time steps. The metal and each calculated compound of the film's two elements can grow, with no barrier to nucleation or to mixing, though a bare metal atom reaches a compound only through its pure solid, and one atomic layer of the earlier film can react in each cycle, or in the whole of a reactant's run by itself. Many windows rest on that depth. Bare foreign adatoms that are under 1e-20 a site name no solid, unless the face also holds islands of them, or bare carbon chains.", "crowding": "A fragment's binding weakens as in DFT's layers of it, or of one with the same two or more atoms other than H, and steeply beyond the densest, which a small cell can make too sharp for a large ligand. Any other, and NH3, is raised by the layer's spreading pressure times its van der Waals footprint, and if it's volatile by at most its binding. Any attraction in DFT's layers is left out, unless single atoms gather into islands. A gas with a calculated vapour pressure counts as volatile above 1e-4 Pa, a sharp switch that can itself start or stop the growth. Only this cycle's own layers lend their curves, so another cycle on this face may crowd the same fragment differently. A molecule that may lie on top of the layer takes almost no room, so one that evaporates slowly can pile up past a layer. A metal complex's saddle is raised as its reactants are, and any other by the mean of its two sides. There are no hydrogen bonds between unlike species, so NH3 and H2O are hindered too much. In 5678 of our rev-vdW-DF2 calculations of a fragment or a saddle in a layer of another, made after this rule was chosen, the mean rise was 0.52 eV, and 0.80 eV by this rule, whose mean error was 0.50 eV (77% of the rises' mean size). 40% of those layers were of O, CO, Cl or F, and 75% on pure metals. A full layer can jam, since a step's products need their whole size in it, which can give a false lack of growth. Growth can be very sensitive to those sizes: making one residue 7% smaller cut one cycle's a hundredfold, and giving fragments that differ only in H their own sizes, in place of one, moved some onsets by over 200 K, in several functionals alike. The model also assumes that H crowds only H, that bare metal atoms crowd only each other, that a co-reactant's own O, N, halogen, Si, B, Al or Zn species crowd only each other (but for O beside a halide or oxide precursor), and that all the rest crowd each other. In DFT's layers those groups do crowd each other. The assumption stands in for a real layer's defects and for reactions on top of it, so the groups' amounts can add up to more than a real face holds. One further run has a single group. Where a layer was calculated in two cells, and its lone fragment binds more strongly in the wider one than in the narrower, that gain is left out, as is any smaller repulsion."}, "checks_against_measurements": ["This model missed our pass mark against published processes (70% of each outcome right, and temperatures within 50 K, better than guessing their median and 75% in order). So did an earlier version, whose cases guided its changes. It ran at its own doses, on flat faces, and is fitted to no case, but wasn't built blind to any. Growth counted, self-limited or not, at any temperature that the paper tried, unless one foreign solid stayed favoured. The figures are rev-vdW-DF2's. Its new cases are too few for a pass. Of 6 processes that grew the metal, it grew it in 3, but all of those are just old cases with one more dose. In 6 that grew an oxide or a nitride, it grew no metal, but nothing else either. For 7 precursors, its temperatures of decomposition were a mean 219 K from the published ones (42% of the absolute temperature; +162 K with its sign), or 120 K (23%; +40 K) if their carbon can become graphite, against 85 K for guessing their median. Many of the published ones are only upper bounds, and one is disputed. On the old cases, which are no test of the changes, it grew the metal in 19 of the 24 that did (RPBE in 4, and rev-vdW-DF2 in 2 if every adsorbate crowds every other), and wrongly in 3 of the 11 that didn't. It was off by 78 K (16%; +58 K) in 18 lowest reported temperatures of growth, against 47 K for guessing, and by 267 K (50%; +255 K) in 8 of decomposition, or 126 K (24%; +37 K) with graphite, against 86 K. Temperatures outside 50 to 650 °C count as those ends, and without graphite 9 of the 15 precursors didn't decompose below 650 °C. Most of the processes that grew the metal burn the ligands of Ru, Rh or Ir, and none confirms the model's growth from a chloride, or of a silicide or an aluminide.", "Against the tabulated enthalpies of 26 whole reactions of 12 precursors (halides, carbonyls and RuO₄), for each molecule of precursor, the mean absolute error was 1.57 eV (47% of the mean size) in rev-vdW-DF2, 1.59 (47%) in r²SCAN+rVV10, 1.94 (57%) in optB88-vdW and 1.76 (52%) in RPBE. Every one was too far uphill in every method, so the methods' spread doesn't show this error. VASP repeated three of them in all but RPBE, and was a further 0.05 to 0.36 eV uphill (2% to 13% of the error). In rev-vdW-DF2, 93 differences between them of over 0.3 eV (5.1 on average) were 15% off, and 95% had the right sign. So rev-vdW-DF2 missed our pass mark (0.5 eV and 15%). For 3 that burn two precursors' ligands, the mean absolute error was 5.53 eV (8.9% of the mean size) in rev-vdW-DF2, 4.46 (7.1%) in r²SCAN+rVV10, 5.67 (9.1%) in optB88-vdW and 4.88 (7.8%) in RPBE. So rev-vdW-DF2 missed our pass mark (the same).", "Against 15 barriers of small molecules on Ru, Rh, Ir and NiAl, derived from measurements (three are those of functionals that match molecular beams, one of them RPBE), the mean absolute error was 0.41 eV (46% of the mean size) in rev-vdW-DF2, 0.50 (55%) in r²SCAN+rVV10, 0.35 (39%) in optB88-vdW and 0.16 (18%) in RPBE. On average rev-vdW-DF2 put the 7 from the gas 0.56 eV (77%) too low, the 5 splittings on the surface 0.29 eV (31%) too low and the 3 recombinations 0.28 eV (22%) too high. In rev-vdW-DF2, 29 differences between them of over 0.2 eV (0.87 on average) were 58% off, and 86% had the right sign. So rev-vdW-DF2 missed our pass mark (0.2 eV and 25%, with differences under 50% off and 85% right in sign). RPBE met it. Trends between faces are barely tested. No measured case had a halogen, a precursor or a large ligand, or was on Mo or a silicide.", "Against 9 binding energies of H, O and small molecules on Ru, Rh and Ir, derived from measurements, the mean absolute error was 0.33 eV (29% of the mean size) in rev-vdW-DF2, 0.49 (43%) in r²SCAN+rVV10, 0.33 (29%) in optB88-vdW and 0.29 (25%) in RPBE. In rev-vdW-DF2, all of them were too strong. RPBE's error is mostly that of NH₃ and two alkanes, which it binds too weakly or not at all. In rev-vdW-DF2, 7 differences between them of over 0.2 eV (0.61 on average) were 25% off, and 100% had the right sign. So rev-vdW-DF2 missed our pass mark (0.2 eV and 25%, with differences under 50% off and 85% right in sign). Trends between faces are barely tested. No measured case had a halogen, a precursor or a large ligand, or was on Mo or a compound."], "this_network": {"fragments": 46, "steps": {"with a saddle": 65, "with no saddle on their lowest proposed path": 1, "with an estimated top": 3}, "layers": 10}, "how_steps_are_given": "Each functional's list is the reaction energy and the barrier (electronic, in eV), and log10 of the rate constant per second at 200, 300 and 400 °C. All are for the bare face, and count from reactants that lie apart, so crowding changes them. A rate is the constant times each reactant's coverage, and a landing's is for one site at its dose's pressure. The bonds and the prefactor are rev-vdW-DF2's, and the prefactor goes with the electronic barrier at 300 °C. The lists of fastest steps rank only scissions, chosen transfers and desorption, and not additions or most other reverse steps, which may be faster.", "cycle": {"simulation": "rev-vdW-DF2's at 200 °C", "outcome": "self-limited growth, with solid C favoured", "its last cycle's balance for each Rh atom, to two figures, without traces but with side reactions, which an endless supply of gas can make huge": "Rh(CH2CHCH2)3(g) + 0.95 Al(CH3)3(g) + 1.6 H2(g) → 0.95 RhAl(s) + 0.052 Rh(s) + 3 CH3CHCH2(g) + 0.42 C2H2(g) + 1.9 CH4(g)", "route": "One closed route along that cycle's net flows, for one unit of RhAl. Others run beside it, so its net reaction needn't be the balance.", "net": {"reaction": "Rh(CH2CHCH2)3(g) + Al(CH3)3(g) + 7/3 H2(g) → RhAl(s) + 29/9 CH3CHCH2(g) + 7/3 CH4(g)", "electronic energy, and free energy at 200, 300 and 400 °C with each gas at 1 bar, in eV": {"rev-vdW-DF2": [-5.46, -6.06, -6.25, -6.44], "r²SCAN+rVV10": [-5.77, -6.37, -6.56, -6.75], "optB88-vdW": [-5.31, -5.9, -6.1, -6.28], "RPBE": [-5.94, -6.54, -6.74, -6.92]}, "agreement": "The functionals agree on the sign at 300 °C, where they differ by up to 0.64 eV, or 10% of its mean size.", "by_other_methods": {"about": "Enthalpy at 298 K, partly from measurement. The gases and the solid's free atoms are in each method, in Gaussians, with rev-vdW-DF2's vibrations. The atoms condense by their elements' measured enthalpies of sublimation (CRC Handbook, 2000), and a compound forms from its elements in rev-vdW-DF2. It has no spin–orbit coupling, whose lowering of a heavy atom would put deposition further downhill. No rate or simulation uses it. Against the tabulated enthalpies of 12 reductions of gaseous halides and oxides by H₂, the mean absolute error was 0.46 eV (20% of the mean size) in ωB97M-V, 0.55 (23%) in ωB97M(2) and 0.35 (15%) in CCSD(T). So ωB97M-V missed our pass mark (0.5 eV and 15%). On the 26 reactions by which the slabs' methods were checked, the mean absolute error was 0.72 eV (21% of the mean size) in ωB97M-V, 0.85 (25%) in ωB97M(2) and 0.32 (9.4%) in CCSD(T). On the 3 that burn ligands, the mean absolute error was 1.68 eV (2.7% of the mean size) in ωB97M-V, 1.68 (2.7%) in ωB97M(2) and 0.32 (2.1%) in CCSD(T) (on the 1 that gave a value). No scored case had Rh or Ir.", "enthalpy_at_25_°C_eV": {"CCSD(T)": -5.28, "ωB97M-V": -5.75, "ωB97M(2)": -5.03}}}, "doses": [{"dose": "Rh(CH2CHCH2)3", "sum": "Rh(CH2CHCH2)3(g) → Rh(CH2CHCH2)(CH2CHCH)* + CH3CHCH2(g)", "steps": [{"step": "Rh(CH2CHCH2)3(g) → Rh(CH2CHCH2)3*", "rev-vdW-DF2": [-0.8, 0.0, 3.7, 3.7, 3.7], "r²SCAN+rVV10": [-1.04, 0.0, 3.7, 3.7, 3.7], "optB88-vdW": [-0.82, 0.0, 3.7, 3.7, 3.7], "RPBE": [0.41, 0.41, -5.4, -4.5, -3.8]}, {"step": "Rh(CH2CHCH2)3* → Rh(CH2CHCH2)2(CH2CHCH)* + H*", "rev-vdW-DF2": [-1.66, 0.57, 8.0, 8.9, 9.5], "r²SCAN+rVV10": [-1.82, 0.59, 7.7, 8.6, 9.3], "optB88-vdW": [-1.44, 0.61, 7.6, 8.5, 9.2], "RPBE": [-0.46, 0.71, 6.4, 7.6, 8.4], "bonds_at_the_saddle": "C–H 1.62 Å", "log10_prefactor": 13.9}, {"step": "Rh(CH2CHCH2)2(CH2CHCH)* → Rh(CH2CHCH2)2* + CH2CHCH*", "rev-vdW-DF2": [-0.23, 0.5, 9.0, 9.9, 10.5], "r²SCAN+rVV10": [-0.38, 0.36, 10.5, 11.1, 11.6], "optB88-vdW": [-0.2, 0.48, 9.3, 10.1, 10.7], "RPBE": [-0.38, 0.4, 10.2, 10.9, 11.3], "bonds_at_the_saddle": "Rh–C 2.98 Å", "log10_prefactor": 14.3}, {"step": "Rh(CH2CHCH2)2* → Rh(CH2CHCH2)(CH2CHCH)* + H*", "rev-vdW-DF2": [-0.48, 0.44, 9.4, 10.1, 10.6], "r²SCAN+rVV10": [-0.5, 0.44, 9.3, 10.0, 10.5], "optB88-vdW": [-0.47, 0.46, 9.1, 9.8, 10.3], "RPBE": [-0.55, 0.36, 10.1, 10.7, 11.1], "bonds_at_the_saddle": "C–H 1.56 Å", "log10_prefactor": 13.9}, {"step": "CH2CHCH* + H* → CH2CHCH2*", "rev-vdW-DF2": [-0.54, 0.51, 7.3, 8.3, 9.0], "r²SCAN+rVV10": [-0.45, 0.56, 6.9, 7.9, 8.7], "optB88-vdW": [-0.61, 0.52, 7.3, 8.3, 9.0], "RPBE": [-0.67, 0.51, 7.3, 8.4, 9.1], "bonds_at_the_saddle": "C–H 1.65 Å", "log10_prefactor": 12.8}, {"step": "CH2CHCH2* + H* → CH3CHCH2*", "rev-vdW-DF2": [0.12, 0.78, 4.6, 6.1, 7.2], "r²SCAN+rVV10": [0.17, 0.81, 4.3, 5.9, 7.0], "optB88-vdW": [0.03, 0.81, 4.3, 5.9, 7.0], "RPBE": [-0.07, 0.76, 4.9, 6.3, 7.4], "bonds_at_the_saddle": "C–H 1.55 Å", "log10_prefactor": 13.0}, {"step": "CH3CHCH2* → CH3CHCH2(g)", "rev-vdW-DF2": [1.03, 1.03, 6.9, 8.6, 9.8], "r²SCAN+rVV10": [1.19, 1.19, 5.1, 7.2, 8.6], "optB88-vdW": [0.98, 0.98, 7.4, 9.0, 10.2], "RPBE": [0.2, 0.2, 13.0, 13.1, 13.1], "log10_prefactor": 17.7}]}, {"dose": "Al(CH3)3", "sum": "Al(CH3)3(g) → Al(CH3)* + 2/9 CH2CCH* + 4/3 CH4(g)", "steps": [{"step": "Al(CH3)3(g) → Al(CH3)3*", "rev-vdW-DF2": [-1.47, 0.0, 5.0, 4.9, 4.9], "r²SCAN+rVV10": [-1.67, 0.0, 5.0, 4.9, 4.9], "optB88-vdW": [-1.43, 0.0, 5.0, 4.9, 4.9], "RPBE": [-0.42, 0.0, 3.9, 3.4, 3.0]}, {"step": "Al(CH3)3* → Al(CH3)2* + CH3*", "rev-vdW-DF2": [-0.13, 0.0, 13.0, 13.1, 13.1], "r²SCAN+rVV10": [-0.29, 0.0, 13.0, 13.1, 13.1], "optB88-vdW": [-0.01, 0.03, 12.8, 12.8, 12.8], "RPBE": [-0.05, 0.02, 12.9, 12.9, 12.9], "bonds_at_the_saddle": "Al–C 3.10 Å", "log10_prefactor": 13.1}, {"step": "Al(CH3)2* → Al(CH3)* + CH3*", "rev-vdW-DF2": [-0.3, 10.3, 10.7, 11.0], "r²SCAN+rVV10": [-0.35, 0.29, 9.8, 10.3, 10.7], "optB88-vdW": [0.2, 10.8, 11.2, 11.4], "RPBE": [-0.24, 10.3, 10.7, 11.0], "bonds_at_the_saddle": "Al–C 2.70 Å", "log10_prefactor": 12.9}, {"step": "CH3* → CH2* + H*", "times": "2/3", "rev-vdW-DF2": [0.26, 0.64, 7.1, 8.1, 8.9], "r²SCAN+rVV10": [0.29, 0.7, 6.5, 7.6, 8.4], "optB88-vdW": [0.32, 0.71, 6.4, 7.5, 8.4], "RPBE": [0.34, 0.7, 6.5, 7.7, 8.5], "bonds_at_the_saddle": "C–H 1.73 Å", "log10_prefactor": 13.8}, {"step": "CH2* → CH* + H*", "times": "4/9", "rev-vdW-DF2": [-0.01, 0.64, 7.3, 8.3, 9.0], "r²SCAN+rVV10": [-0.1, 0.7, 6.7, 7.8, 8.6], "optB88-vdW": [-0.03, 0.65, 7.2, 8.2, 9.0], "RPBE": [0.1, 0.74, 6.2, 7.5, 8.3], "bonds_at_the_saddle": "C–H 1.68 Å", "log10_prefactor": 13.9}, {"step": "CH2* + CH* → CH2CH*", "times": "2/9", "rev-vdW-DF2": [-1.03, 0.56, 6.8, 7.9, 8.7], "r²SCAN+rVV10": [-1.01, 0.68, 5.6, 6.9, 7.8], "optB88-vdW": [-0.99, 0.58, 6.6, 7.8, 8.5], "RPBE": [-1.16, 0.52, 7.3, 8.2, 9.0], "bonds_at_the_saddle": "C–C 2.51 Å", "log10_prefactor": 12.8}, {"step": "CH2CH* → CH2C* + H*", "times": "2/9", "rev-vdW-DF2": [0.13, 0.51, 8.9, 9.6, 10.2], "r²SCAN+rVV10": [0.15, 0.53, 8.6, 9.4, 10.0], "optB88-vdW": [0.12, 0.5, 8.9, 9.7, 10.2], "RPBE": [0.63, 7.6, 8.6, 9.3], "bonds_at_the_saddle": "C–H 1.71 Å", "log10_prefactor": 14.1}, {"step": "CH2C* + CH* → CH2CCH*", "times": "2/9", "rev-vdW-DF2": [-1.12, 0.65, 6.0, 7.3, 8.1], "r²SCAN+rVV10": [-1.21, 0.69, 5.6, 6.9, 7.8], "optB88-vdW": [-1.01, 0.74, 5.1, 6.4, 7.4], "RPBE": [-1.23, 0.57, 6.8, 7.9, 8.6], "bonds_at_the_saddle": "C–C 2.09 Å", "log10_prefactor": 12.9}, {"step": "CH3* + H* → CH4*", "times": "4/3", "rev-vdW-DF2": [-0.16, 0.65, 6.6, 7.9, 8.8], "r²SCAN+rVV10": [0.01, 0.78, 5.1, 6.7, 7.8], "optB88-vdW": [-0.31, 0.62, 6.9, 8.2, 9.1], "RPBE": [-0.58, 0.51, 8.0, 9.1, 9.8], "bonds_at_the_saddle": "C–H 1.60 Å", "log10_prefactor": 13.6}, {"step": "CH4* → CH4(g)", "times": "4/3", "rev-vdW-DF2": [0.12, 0.12, 11.4, 11.4, 11.4], "r²SCAN+rVV10": [0.15, 0.15, 11.1, 11.2, 11.2], "optB88-vdW": [0.16, 0.16, 11.0, 11.1, 11.1], "RPBE": [-0.07, 0.0, 13.0, 13.1, 12.8], "log10_prefactor": 12.5}]}, {"dose": "H2", "sum": "Rh(CH2CHCH2)(CH2CHCH)* + Al(CH3)* + 2/9 CH2CCH* + 7/3 H2(g) → RhAl(s) + 20/9 CH3CHCH2(g) + CH4(g)", "steps": [{"step": "H2(g) → H2*", "times": "7/3", "rev-vdW-DF2": [-0.52, 0.0, 5.8, 5.7, 5.7], "r²SCAN+rVV10": [-0.71, 0.0, 5.8, 5.7, 5.7], "optB88-vdW": [-0.41, 0.0, 5.8, 5.7, 5.7], "RPBE": [-0.3, 0.0, 5.8, 5.7, 5.7]}, {"step": "H2* → 2 H*", "times": "7/3", "rev-vdW-DF2": [-0.47, 0.01, 13.0, 13.1, 13.1], "r²SCAN+rVV10": [-0.49, 0.0, 13.0, 13.1, 13.1], "optB88-vdW": [-0.45, 0.03, 13.0, 13.1, 13.1], "RPBE": [-0.43, 0.02, 13.0, 13.1, 13.1], "bonds_at_the_saddle": "H–H 1.18 Å", "log10_prefactor": 13.2}, {"step": "Rh(CH2CHCH2)(CH2CHCH)* + H* → Rh(CH2CHCH2)2*", "rev-vdW-DF2": [0.48, 0.92, 3.0, 4.7, 5.9], "r²SCAN+rVV10": [0.5, 0.94, 2.8, 4.5, 5.8], "optB88-vdW": [0.47, 0.94, 2.7, 4.5, 5.8], "RPBE": [0.55, 0.92, 3.0, 4.7, 5.9], "bonds_at_the_saddle": "C–H 1.56 Å", "log10_prefactor": 12.8}, {"step": "Rh(CH2CHCH2)2* → Rh(CH2CHCH2)* + CH2CHCH2*", "rev-vdW-DF2": [0.09, 0.68, 6.6, 7.9, 8.9], "r²SCAN+rVV10": [0.16, 0.77, 5.6, 7.1, 8.2], "optB88-vdW": [-0.01, 0.51, 8.4, 9.4, 10.1], "RPBE": [-0.31, 0.38, 9.8, 10.6, 11.1], "bonds_at_the_saddle": "Rh–C 3.97 Å", "log10_prefactor": 13.9}, {"step": "Rh(CH2CHCH2)* + H* → Rh* + CH3CHCH2*", "note": "Its top is the highest of several saddles.", "rev-vdW-DF2": [0.4, 0.71, 4.2, 5.8, 6.8], "r²SCAN+rVV10": [0.5, 0.78, 3.5, 5.2, 6.3], "optB88-vdW": [0.34, 0.67, 4.8, 6.2, 7.2], "RPBE": [0.42, 0.88, 2.5, 4.3, 5.6], "bonds_at_the_saddle": "Rh–C 2.45 Å, C–H 1.11 Å", "log10_prefactor": 12.0}, {"step": "Rh* → Rh(s)", "reaction_energy_eV": {"rev-vdW-DF2": -1.04, "r²SCAN+rVV10": -1.07, "optB88-vdW": -0.93, "RPBE": -0.76}}, {"step": "CH3CHCH2* → CH3CHCH2(g)", "times": "20/9", "values": "as above"}, {"step": "CH2CCH* + H* → CH2CHCH*", "times": "2/9", "rev-vdW-DF2": [0.43, 1.25, -0.3, 2.0, 3.7], "r²SCAN+rVV10": [0.51, 1.36, -1.5, 1.0, 2.8], "optB88-vdW": [0.33, 1.22, 0.0, 2.3, 3.9], "RPBE": [0.35, 1.29, -0.8, 1.6, 3.3], "bonds_at_the_saddle": "C–H 1.49 Å", "log10_prefactor": 13.0}, {"step": "CH2CHCH* + H* → CH2CHCH2*", "times": "2/9", "values": "as above"}, {"step": "CH2CHCH2* + H* → CH3CHCH2*", "times": "11/9", "values": "as above"}, {"step": "Al(CH3)* + H* → AlH(CH3)*", "rev-vdW-DF2": [0.08, 0.11, 11.9, 12.2, 12.4], "r²SCAN+rVV10": [0.06, 0.1, 12.2, 12.4, 12.6], "optB88-vdW": [0.07, 0.1, 12.1, 12.4, 12.6], "RPBE": [0.06, 0.09, 12.2, 12.4, 12.6], "bonds_at_the_saddle": "Al–H 2.54 Å", "log10_prefactor": 13.2}, {"step": "AlH(CH3)* + H* → AlH2(CH3)*", "rev-vdW-DF2": [0.13, 0.15, 12.0, 12.3, 12.5], "r²SCAN+rVV10": [0.11, 0.14, 12.2, 12.4, 12.6], "optB88-vdW": [0.12, 0.15, 12.0, 12.3, 12.5], "RPBE": [0.11, 0.13, 12.2, 12.4, 12.6], "bonds_at_the_saddle": "Al–H 2.45 Å", "log10_prefactor": 13.6}, {"step": "AlH2(CH3)* → AlH2* + CH3*", "rev-vdW-DF2": [0.78, 1.17, -1.0, 1.1, 2.7], "r²SCAN+rVV10": [0.81, 1.27, -2.0, 0.3, 2.0], "optB88-vdW": [0.79, 1.11, -0.3, 1.7, 3.1], "RPBE": [1.04, 1.41, -3.5, -0.9, 0.9], "bonds_at_the_saddle": "Al–C 2.60 Å", "log10_prefactor": 11.5}, {"step": "AlH2* → AlH* + H*", "rev-vdW-DF2": [-0.07, 0.04, 13.0, 13.1, 13.1], "r²SCAN+rVV10": [-0.04, 0.05, 13.0, 13.0, 13.1], "optB88-vdW": [-0.05, 0.05, 13.0, 13.0, 13.1], "RPBE": [-0.04, 0.05, 13.0, 13.0, 13.1], "bonds_at_the_saddle": "Al–H 2.56 Å", "log10_prefactor": 13.4}, {"step": "AlH* → Al* + H*", "rev-vdW-DF2": [-0.04, 0.34, 9.8, 10.4, 10.8], "r²SCAN+rVV10": [-0.04, 0.37, 9.5, 10.2, 10.6], "optB88-vdW": [0.04, 0.42, 8.9, 9.7, 10.2], "RPBE": [0.12, 0.48, 8.3, 9.2, 9.8], "bonds_at_the_saddle": "Al–H 2.19 Å", "log10_prefactor": 13.4}, {"step": "CH3* + H* → CH4*", "values": "as above"}, {"step": "CH4* → CH4(g)", "values": "as above"}, {"step": "Rh(s) + Al* → RhAl(s)", "reaction_energy_eV": {"rev-vdW-DF2": -1.54, "r²SCAN+rVV10": -1.76, "optB88-vdW": -1.51, "RPBE": -1.76}}]}]}, "competing_reactions": {"fastest_steps_of_each_reactant_and_ligand": {"Rh(CH2CHCH2)3*": [{"step": "Rh(CH2CHCH2)3* → Rh(CH2CHCH2)3(g)", "rev-vdW-DF2": [0.8, 0.8, 9.3, 10.7, 11.6], "r²SCAN+rVV10": [1.04, 1.04, 6.7, 8.6, 9.8], "optB88-vdW": [0.82, 0.82, 9.2, 10.6, 11.5], "RPBE": [-0.41, 0.0, 13.0, 13.1, 13.1], "log10_prefactor": 17.7}, {"step": "Rh(CH2CHCH2)3* → Rh(CH2CHCH2)2(CH2CHCH)* + H*", "values": "as above"}, {"step": "Rh(CH2CHCH2)3* → Rh(CH2CHCH2)2* + CH2CHCH2*", "note": "Its top isn't a converged saddle, but is held where a learned potential's was.", "rev-vdW-DF2": [-2.44, 0.78, 5.4, 6.7, 7.6], "r²SCAN+rVV10": [-2.65, 0.84, 4.7, 6.2, 7.2], "optB88-vdW": [-2.25, 0.78, 5.4, 6.7, 7.7], "RPBE": [-1.52, 0.87, 4.4, 5.9, 7.0], "log10_prefactor": 13.6}], "Al(CH3)3*": [{"step": "Al(CH3)3* → Al(CH3)2* + CH3*", "values": "as above"}, {"step": "Al(CH3)3* → Al(CH3)3(g)", "rev-vdW-DF2": [1.47, 1.47, 2.9, 5.4, 7.2], "r²SCAN+rVV10": [1.67, 1.67, 0.7, 3.7, 5.7], "optB88-vdW": [1.43, 1.43, 3.3, 5.8, 7.5], "RPBE": [0.42, 0.42, 13.0, 13.1, 13.1], "log10_prefactor": 18.3}], "H2*": [{"step": "H2* → 2 H*", "values": "as above"}, {"step": "H2* → H2(g)", "rev-vdW-DF2": [0.52, 0.52, 9.4, 10.3, 10.9], "r²SCAN+rVV10": [0.71, 0.71, 7.3, 8.5, 9.4], "optB88-vdW": [0.41, 0.41, 10.5, 11.2, 11.6], "RPBE": [0.3, 0.3, 11.7, 12.1, 12.5], "log10_prefactor": 14.8}], "CH2CHCH2*": [{"step": "CH2CHCH2* → CH2CHCH* + H*", "rev-vdW-DF2": [0.54, 1.05, 3.1, 4.8, 6.0], "r²SCAN+rVV10": [0.45, 1.0, 3.7, 5.3, 6.4], "optB88-vdW": [0.61, 1.13, 2.3, 4.1, 5.4], "RPBE": [0.67, 1.18, 1.8, 3.7, 5.1], "bonds_at_the_saddle": "C–H 1.65 Å", "log10_prefactor": 14.1}], "CH3*": [{"step": "CH3* → CH2* + H*", "values": "as above"}, {"step": "CH3* → CH3(g)", "rev-vdW-DF2": [1.93, 1.93, -3.2, 0.2, 2.5], "r²SCAN+rVV10": [1.9, 1.9, -2.9, 0.4, 2.7], "optB88-vdW": [1.83, 1.83, -2.2, 1.0, 3.3], "RPBE": [1.36, 1.36, 2.9, 5.2, 6.8], "log10_prefactor": 17.1}]}, "the_precursor_alone": {"about": "One dose and purge of the precursor on the clean face at 400 °C, in rev-vdW-DF2's simulation.", "gases_given_off_less_taken_up_per_nm2": {"H2(g)": 6.4, "Rh(CH2CHCH2)3(g)": -0.98, "C2H2(g)": 0.15}, "left_on_each_nm2": {"C2*": 3.5, "CH2CCH*": 0.52, "Rh*": 0.42}, "one_of_its_routes": "Rh(CH2CHCH2)3(g) → Rh(s) + 3 CH2CCH* + 3 H2(g)", "steps": [{"step": "Rh(CH2CHCH2)3(g) → Rh(CH2CHCH2)3*", "values": "as above"}, {"step": "Rh(CH2CHCH2)3* → Rh(CH2CHCH2)2(CH2CHCH)* + H*", "values": "as above"}, {"step": "Rh(CH2CHCH2)2(CH2CHCH)* → Rh(CH2CHCH2)2* + CH2CHCH*", "values": "as above"}, {"step": "Rh(CH2CHCH2)2* → Rh(CH2CHCH2)(CH2CHCH)* + H*", "values": "as above"}, {"step": "Rh(CH2CHCH2)(CH2CHCH)* → Rh(CH2CHCH2)* + CH2CHCH*", "note": "Its lowest proposed path had no saddle. Any further barrier is the height of a pose on that path over the lowest one.", "rev-vdW-DF2": [1.11, 1.5, 3.5, 5.0], "r²SCAN+rVV10": [1.1, 1.12, 1.7, 3.7, 5.2], "optB88-vdW": [1.07, 1.11, 1.9, 3.8, 5.2], "RPBE": [0.91, 1.01, 2.9, 4.7, 6.0], "log10_prefactor": 13.6}, {"step": "Rh(CH2CHCH2)* → Rh(CH2CHCH)* + H*", "rev-vdW-DF2": [0.13, 0.71, 6.4, 7.5, 8.2], "r²SCAN+rVV10": [0.11, 0.67, 6.8, 7.8, 8.5], "optB88-vdW": [0.28, 0.87, 4.7, 6.1, 7.0], "RPBE": [0.54, 1.02, 3.1, 4.7, 5.8], "bonds_at_the_saddle": "C–H 1.68 Å", "log10_prefactor": 13.7}, {"step": "Rh(CH2CHCH)* → Rh* + CH2CHCH*", "rev-vdW-DF2": [0.7, 0.94, 3.5, 5.2, 6.5], "r²SCAN+rVV10": [0.66, 0.96, 3.3, 5.1, 6.3], "optB88-vdW": [0.64, 0.87, 4.3, 5.9, 7.0], "RPBE": [0.62, 0.9, 4.0, 5.6, 6.8], "bonds_at_the_saddle": "Rh–C 2.92 Å", "log10_prefactor": 13.5}, {"step": "CH2CHCH* → CH2CCH* + H*", "times": "3", "rev-vdW-DF2": [-0.43, 0.82, 5.6, 6.9, 7.9], "r²SCAN+rVV10": [-0.51, 0.85, 5.4, 6.7, 7.6], "optB88-vdW": [-0.33, 0.89, 4.9, 6.3, 7.3], "RPBE": [-0.35, 0.94, 4.4, 5.9, 7.0], "bonds_at_the_saddle": "C–H 1.49 Å", "log10_prefactor": 14.1}, {"step": "2 H* → H2*", "times": "3", "rev-vdW-DF2": [0.47, 0.48, 7.8, 8.9, 9.7], "r²SCAN+rVV10": [0.49, 0.49, 7.6, 8.8, 9.6], "optB88-vdW": [0.45, 0.48, 8.0, 9.1, 9.9], "RPBE": [0.43, 0.45, 8.3, 9.3, 10.0], "bonds_at_the_saddle": "H–H 1.18 Å", "log10_prefactor": 13.2}, {"step": "H2* → H2(g)", "times": "3", "values": "as above"}, {"step": "Rh* → Rh(s)", "values": "as above"}]}, "by_thermodynamics": {"about": "Each reactant's most favourable overall reaction by itself or with the film, whatever its rate, among the calculated solids and this network's gases, by rev-vdW-DF2's free energy at 300 °C.", "Rh(CH2CHCH2)3": {"reaction": "Rh(CH2CHCH2)3(g) → Rh(s) + 21/4 C(s) + 15/4 CH4(g)", "electronic energy, and free energy at 200, 300 and 400 °C with each gas at 1 bar, in eV": {"rev-vdW-DF2": [-5.27, -6.95, -7.27, -7.58], "r²SCAN+rVV10": [-5.4, -7.09, -7.41, -7.71], "optB88-vdW": [-5.31, -6.99, -7.31, -7.62], "RPBE": [-4.77, -6.46, -6.78, -7.08]}, "agreement": "The functionals agree on the sign at 300 °C, where they differ by up to 0.63 eV, or 9% of its mean size."}, "Al(CH3)3": {"reaction": "Al(CH3)3(g) → 1/4 Al4C3(s) + 9/4 CH4(g)", "electronic energy, and free energy at 200, 300 and 400 °C with each gas at 1 bar, in eV": {"rev-vdW-DF2": [-1.58, -1.92, -1.98, -2.05], "r²SCAN+rVV10": [-1.71, -2.04, -2.11, -2.17], "optB88-vdW": [-1.54, -1.87, -1.94, -2.01], "RPBE": [-1.28, -1.62, -1.69, -1.75]}, "agreement": "The functionals agree on the sign at 300 °C, where they differ by up to 0.42 eV, or 22% of its mean size."}, "H2": "none"}, "decomposition_in_the_gas": {"method": "Single points in Gaussian bases in our DFT code, on PBE0-D3(BJ) structures, for the single steps that a search with the learned potential OrbMol-v2 found likeliest. Saddles have transition-state theory's rates, and bonds that break without one a ceiling, from rejoining at every collision. The rates are for 10 Pa of the vapour in 100 Pa of N2, and are forward ones alone, so less is lost where the products rejoin. Surfaces, chains and routes of several steps aren't counted, and can be far faster. Against 5 measured rates of silanes' and aluminium alkyls' eliminations at high pressure, the rates were off by a mean factor of 18.1 in ωB97M-V, 19.8 in PBE0-D3(BJ) and 86.0 in r²SCAN-D4. As free-energy barriers, in ωB97M-V, 8 differences between them of over 0.2 eV (0.68 on average) were 29% off, and 100% had the right sign. So ωB97M-V missed our pass mark (tenfold, with differences under 50% off and 85% right in sign). No transition metal's rate was checked, nor the slowing at low pressure. These rates aren't in the simulation.", "Rh(CH2CHCH2)3": {"fastest_at_400_°C": "Rh(CH2CHCH2)3 → Rh(CH2CHCH2)2 + CH2CHCH2", "doubts": ["Some of these results are doubtful; see the notes after them."], "log10 of a ceiling on the calculated channels' forward rate per second at 200, 300 and 400 °C": {"ωB97M-V": [-1.8, 1.6, 3.9], "PBE0-D3(BJ)": [-2.3, 1.6, 4.2], "r²SCAN-D4": [-3.0, 1.0, 3.7], "ωB97M(2)": [-7.4, -2.7, 0.6], "CCSD(T)": [-5.3, -1.0, 2.1]}, "notes_on_the_results": {"doubts": ["The total lacks Rh(CH2CHCH2)3 → RhH(CH2CHCH2)2 + CH2CCH2, which has no rate but may be faster.", "ωB97M-V's energy of Rh(CH2CHCH2)3 → Rh(CH2CHCH2)2 + CH2CHCH2 is 34 kJ/mol below CCSD(T)'s 261 (both electronic), so the main value is unsure.", "The energy of Rh(CH2CHCH2)3 → Rh(CH2CHCH2)2 + CH2CHCH2 by ωB97M(2) lies 51 kJ/mol outside the other functionals' 221 to 227 (all electronic). Either side may be wrong."]}}, "Al(CH3)3": {"fastest_at_400_°C": "Al(CH3)3 → Al(CH3)2 + CH3", "log10 of a ceiling on the calculated channels' forward rate per second at 200, 300 and 400 °C": {"ωB97M-V": [-21.6, -14.8, -9.9], "PBE0-D3(BJ)": [-18.9, -12.6, -8.1], "r²SCAN-D4": [-17.6, -11.4, -7.1], "ωB97M(2)": [-21.1, -14.3, -9.6], "CCSD(T)": [-20.3, -13.7, -9.0]}}, "H2": {"fastest_at_400_°C": "H2 → 2 H", "log10 of a ceiling on the calculated channels' forward rate per second at 200, 300 and 400 °C": {"ωB97M-V": [-39.8, -31.6, -25.8], "PBE0-D3(BJ)": [-38.0, -30.1, -24.5], "r²SCAN-D4": [-39.4, -31.3, -25.6], "ωB97M(2)": [-39.8, -31.6, -25.8], "CCSD(T)": [-40.2, -31.9, -26.1]}}}}, "simulated_growth": {"about": "Simulated every 25 °C. Growth is the metal's atoms a nm² in the last cycle, and counts from 0.15. It's unlimited, as in chemical vapour deposition, if it's over 30 or if a dose of the precursor by itself still deposits over a quarter as much after 200 to 1,900 s of it, on the shared steps, which lack any traps or routes that this cycle's add. That deposit may then still be changing, by tenfold or more. What one reactant deposits otherwise is named at about that share, and etching is a net loss of the metal. Such rates assume an endless supply of gas. Self-limited growth needn't be saturated, since the cycle may clear the residues that stop a reactant by itself. A window is where growth is self-limited, the metal's share of the deposit is within 9 at.% of the film's, the precursor doesn't go on depositing with its residues, and no foreign solid is named. One is named only if it's favoured at the end of every dose (in unlimited growth, of the precursor's), among the elements and the incomplete set of compounds, nearly all binary, that were calculated. The face also has to hold over one atom a nm² of each of its foreign elements, even if only in whole ligands, so a solid may be favoured within a window too. Of several, the one that gains most for each of its atoms is named, though another may be more stable. Where the cycles swing, and no solid passes that test in all of them, one that passes it in over half of them is named. All four functionals put every checked deposition from a halide, a carbonyl or RuO4 too far uphill, by about half of its enthalpy's mean size, so a lack of growth, or etching, may be false even where they agree.", "doubt": "The precursor's carbon has no sink in the model's main runs, so any that stays shuts the face, and limits the growth by assumption. A lack of deposition by the precursor alone, or a window's upper end, is therefore no sign that it's stable. In the other limit, if its carbon can also become graphite with no barrier, which may be too easy, the precursor alone first goes on depositing at 325 °C in rev-vdW-DF2. Only bare C atoms and chains become graphite, so any other fragments can jam the face, and delay that by over 100 K. Whether rev-vdW-DF2 has a window rests on which adsorbates are assumed to crowd each other.", "rev-vdW-DF2": {"outcomes": {"50 to 100 °C": "no growth of RhAl", "125 °C": "self-limited growth, off the film's composition", "150 to 175 °C": "self-limited growth, off the film's composition, with solid C favoured", "200 to 250 °C": "self-limited growth, with solid C favoured", "275 °C": "self-limited growth, off the film's composition, with solid C favoured", "300 °C": "growth, off the film's composition, with solid C favoured; the co-reactant by itself, from the clean face, goes on depositing its own metal", "325 to 425 °C": "growth, off the film's composition; the co-reactant by itself, from the clean face, goes on depositing its own metal", "450 to 475 °C": "the cycles deposit an excess of the co-reactant's metal, off the film's composition; the co-reactant by itself, from the clean face, goes on depositing its own metal", "500 °C": "the cycles deposit an excess of the co-reactant's metal, off the film's composition", "525 °C": "self-limited growth, off the film's composition", "550 to 650 °C": "growth, off the film's composition; the co-reactant by itself, from the clean face, goes on depositing its own metal"}, "°C": [100, 150, 200, 250, 300, 350, 400], "Rh in a cycle": [0.045, 1.3, 1.6, 1.3, 1.2, 1.1, 0.96], "Al in a cycle": [0, 0.13, 1.5, 1.7, 3.9, 5.7, 15], "Rh from the precursor alone, with no sink for its carbon": [0, 0, 0, 0, 0, 0, 0], "Rh from the precursor alone, if its residues can form solids, and its carbon graphite, with no barrier": [0, 0, 0, 0, 0.087, 2.4, 26], "atoms from Al(CH3)3 alone, in one dose after a long exposure of the clean face": [0, 0, 0, 0.084, 0.56, 3.0, 13], "earlier_cycles_that_did_grow_where_the_last_doesn't,_if_ten_or_more": {"100 °C": 10}, "C left in broken ligands by its first dose": [7.3, 7.8, 9.5, 11, 11, 9.7, 8.5], "at_100_°C_where_the_cycles_give_no_growth": {"left_on_each_nm2": {"Al(CH3)*": 7.9, "CH2CCH*": 2.4, "Rh(CH2CHCH2)(CH2CHCH)*": 0.74, "H*": 0.076}, "most_limiting_step": "None was confirmed. Making Rh(CH2CHCH2)2* → Rh(CH2CHCH2)* + CH2CHCH2* ten times faster both ways raises the growth a few cycles later from 0.044 to 0.17, the most of 23 tried that pile up no residue, but that gain fades. Over the last 20 of 200 more cycles the mean growth is 0.062 with that haste, and 0.043 without. No other step was followed so long."}}, "r²SCAN+rVV10": {"outcomes": {"50 to 75 °C": "no growth of RhAl", "100 to 200 °C": "self-limited growth, off the film's composition", "225 to 300 °C": "self-limited growth", "325 °C": "growth; the co-reactant by itself, from the clean face, goes on depositing its own metal", "350 to 450 °C": "growth, off the film's composition; the co-reactant by itself, from the clean face, goes on depositing its own metal", "475 to 650 °C": "the cycles deposit an excess of the co-reactant's metal, off the film's composition; the co-reactant by itself, from the clean face, goes on depositing its own metal"}, "°C": [100, 150, 200, 250, 300, 350, 400], "Rh in a cycle": [0.19, 0.72, 2.0, 1.9, 1.7, 1.4, 1.2], "Al in a cycle": [0, 0.022, 0.66, 1.9, 1.7, 2.1, 6.6], "Rh from the precursor alone, with no sink for its carbon": [0, 0, 0, 0, 0, 0, 0], "Rh from the precursor alone, if its residues can form solids, and its carbon graphite, with no barrier": [0, 0, 0, 0, 0, 0, 1.3], "atoms from Al(CH3)3 alone, in one dose after a long exposure of the clean face": [0, 0, 0, 0.025, 0.18, 1.3, 5.8], "still_changing_in_the_last_cycle": "100 to 125 °C", "where_the_layer_swings_from_cycle_to_cycle_so_that_the_last_ones'_mean_is_given": "275 °C", "C left in broken ligands by its first dose": [7.3, 7.4, 7.6, 8.2, 10, 12, 11], "at_75_°C_where_the_cycles_give_no_growth": {"left_on_each_nm2": {"Al(CH3)*": 6.5, "H*": 5.6, "Rh(CH2CHCH2)(CH2CHCH)*": 2.0, "AlH(CH3)*": 1.2}, "most_limiting_step": "Rh(CH2CHCH2)2* → Rh(CH2CHCH2)* + CH2CHCH2*, in the dose and purge of H2. Its barrier on the bare face is 0.77 eV. Made ten times faster both ways, it raises the growth a few cycles later from 0.015 to 0.052, the most of 8 tried that pile up no residue. Over the last 20 of 200 more cycles the mean growth is 0.051 with that haste, and 0.015 without."}}, "optB88-vdW": {"outcomes": {"50 to 100 °C": "no growth of RhAl", "125 °C": "self-limited growth, off the film's composition", "150 to 175 °C": "self-limited growth, off the film's composition, with solid C favoured", "200 to 325 °C": "self-limited growth, with solid C favoured", "350 to 375 °C": "self-limited growth, off the film's composition, with solid C favoured", "400 °C": "self-limited growth, off the film's composition; a dose converts or removes nearly all of the main solid within reach, so the amounts may depend on that assumed depth", "425 to 550 °C": "self-limited growth, off the film's composition", "575 to 650 °C": "growth, off the film's composition; the co-reactant by itself, from the clean face, goes on depositing its own metal"}, "°C": [100, 150, 200, 250, 300, 350, 400], "Rh in a cycle": [0.046, 0.95, 1.5, 1.3, 1.2, 1.1, 1.0], "Al in a cycle": [0.016, 0.18, 1.3, 1.3, 1.2, 1.9, 3.9], "Rh from the precursor alone, with no sink for its carbon": [0, 0, 0, 0, 0, 0, 0], "Rh from the precursor alone, if its residues can form solids, and its carbon graphite, with no barrier": [0, 0, 0, 0, 0.39, 9.0, 45], "atoms from Al(CH3)3 alone, in one dose after a long exposure of the clean face": [0, 0, 0, 0.012, 0.062, 0.028, 0.028], "still_changing_in_the_last_cycle": "75 °C", "earlier_cycles_that_did_grow_where_the_last_doesn't,_if_ten_or_more": {"75 °C": 20, "100 °C": 10}, "C left in broken ligands by its first dose": [6.6, 8.2, 9.3, 11, 9.4, 8.7, 8.1], "at_100_°C_where_the_cycles_give_no_growth": {"left_on_each_nm2": {"Al(CH3)*": 7.8, "CH2CCH*": 3.6}}}, "RPBE": {"outcomes": {"50 to 200 °C": "no growth of RhAl", "225 to 350 °C": "no growth of RhAl, with solid C favoured", "375 to 525 °C": "the cycles deposit an excess of the co-reactant's metal, with solid C favoured", "550 °C": "the cycles deposit an excess of the co-reactant's metal", "575 to 650 °C": "the cycles deposit an excess of the co-reactant's metal; the co-reactant by itself, from the clean face, goes on depositing its own metal"}, "°C": [100, 150, 200, 250, 300, 350, 400], "Rh in a cycle": [0, 0, 0, 0, 0, 0, 0], "Al in a cycle": [0, 0, 0, 0, 0.12, 0.77, 3.2], "Rh from the precursor alone, with no sink for its carbon": [0, 0, 0, 0, 0, 0, 0], "Rh from the precursor alone, if its residues can form solids, and its carbon graphite, with no barrier": [0, 0, 0, 0, 0, 0, 0], "still_changing_in_the_last_cycle": "300 °C", "C left in broken ligands by its first dose": [0, 0, 0, 0, 0, 0, 0], "at_350_°C_where_the_cycles_give_no_growth": {"left_on_each_nm2": {"Al*": 16, "Al(CH3)*": 5.2}, "most_limiting_step": "The face is still slowly filling with C, of which the doses remove less than they bring."}}, "rev-vdW-DF2, if every adsorbate crowds every other": {"50 to 175 °C": "no growth of RhAl", "200 °C": "self-limited growth, off the film's composition, with solid C favoured", "225 to 275 °C": "self-limited growth, off the film's composition", "300 to 375 °C": "self-limited growth", "400 °C": "no growth of RhAl, with solid C favoured", "425 to 475 °C": "no growth of RhAl", "500 to 550 °C": "no growth of RhAl; the co-reactant by itself, from the clean face, goes on depositing its own metal", "575 °C": "no growth of RhAl", "600 to 650 °C": "the cycles deposit an excess of the co-reactant's metal"}}, "one_simulated_cycle": {"about": "Cycle 58 of rev-vdW-DF2's simulation at 200 °C, on each nm². Only the largest amounts are given.", "doses": [{"dose": "Rh(CH2CHCH2)3", "gases_given_off_less_taken_up": {"H2(g)": 2.6, "Rh(CH2CHCH2)3(g)": -1.6, "CH3CHCH2(g)": 0.47, "C2H2(g)": 0.13}, "left_after_its_purge": {"Al(CH3)*": 4.5, "CH2CCH*": 2.0, "Rh(CH2CHCH2)(CH2CHCH)*": 1.1, "Rh*": 0.074}, "change_in_solids": {"RhAl(s)": 0.27, "Rh(s)": 0.2}}, {"dose": "Al(CH3)3", "gases_given_off_less_taken_up": {"CH4(g)": 1.9, "Al(CH3)3(g)": -1.5, "C2H2(g)": 0.53, "H2(g)": 0.24, "C2H4(g)": 0.029, "CH3(g)": 0.021}, "left_after_its_purge": {"Al(CH3)*": 5.9, "CH2CCH*": 2.1, "Rh(CH2CHCH2)(CH2CHCH)*": 1.1, "Rh*": 0.072}, "change_in_solids": {"RhAl(s)": 0.083, "Rh(s)": -0.081}}, {"dose": "H2", "gases_given_off_less_taken_up": {"H2(g)": -5.3, "CH3CHCH2(g)": 4.3, "CH4(g)": 1.1, "C2H4(g)": 0.018, "C2H2(g)": 0.016}, "left_after_its_purge": {"Al(CH3)*": 4.8, "Rh*": 0.071}, "change_in_solids": {"RhAl(s)": 1.1, "Rh(s)": -0.033}}]}, "simulated_window_up_to_400_°C": {"rev-vdW-DF2": "none", "r²SCAN+rVV10": "225 to 300 °C", "optB88-vdW": "none", "RPBE": "none", "agreement": "The functionals disagree on whether there is one.", "rev-vdW-DF2, if every adsorbate crowds every other": "300 to 375 °C", "what the precursor's own deposition leaves of each window if its carbon can also become graphite with no barrier": {"r²SCAN+rVV10": "225 to 300 °C"}, "self-limited growth, without the window's other conditions": {"rev-vdW-DF2": "125 to 275 °C", "r²SCAN+rVV10": "100 to 300 °C", "optB88-vdW": "125 to 400 °C", "RPBE": "none"}}}